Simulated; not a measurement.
{"formula": "Pt2CuAu6", "space_group": "C2/m", "property": "relaxed structure and formation energy", "method": {"name": "r²SCAN", "program": "dft", "known_error": "On alloys and other crystals with few anions or none in our tests, it missed measured formation enthalpies by 0.05 eV per atom and volumes by 1.5% on average. Its competing phases and elements may have used any of our builds. Put on one zero, their energies agreed within 0.13 meV per atom in nine of ten, but about one magnetic run in fifty ended in another state."}, "notes": ["A learned potential took the relaxation's first steps, and DFT finished it. No distortion of lower symmetry was looked for, except any that an order of spins or orbitals brings, so the crystal may be unstable against one.", "The values with spin–orbit coupling rest on a further run, with no atom moved. All the others leave it out.", "The hull is built from a list of measured and predicted phases of these elements, in the same method. Most of those were relaxed by a learned potential and then loosely by DFT, which in a few left the potential's cell as it was.", "In our tests the cohesive energies of 22 transition metals missed by 0.4 eV per atom on average, and a compound carries its elements' errors in proportion.", "The states at the Fermi level are averaged over about 0.1 eV.", "A label such as Au1 counts that element's sites, in the structure's order.", "The formation energy is relative to fcc Pt, fcc Cu and fcc Au.", "Our list of phases has no other structure of this formula, so none was compared."], "values": {"formation_energy_eV_per_atom": 0.008, "energy_above_hull_meV_per_atom": 59, "cohesive_energy_eV_per_atom": 3.97, "band_gap_eV": 0.0, "states_at_fermi_level_per_eV_per_atom": 0.35, "unenhanced_sommerfeld_coefficient_mJ_per_K2_per_mol_of_atoms": 0.82, "density_g_per_cm3": 18.44, "volume_Å3_per_atom": 16.37, "magnetic_order": "none", "formation_energy_with_spin_orbit_eV_per_atom": 0.0, "band_gap_with_spin_orbit_eV": 0.0, "states_at_fermi_level_with_spin_orbit_per_eV_per_atom": 0.36, "dimensions_of_bonding": 3, "is_polar": false, "nearest_neighbours_Å": {"Au–Au": 2.8, "Pt–Pt": 2.81, "Cu–Au": 2.82}, "neighbours": {"Pt": "3 Pt (1 at 2.81 and 2 at 2.84 Å) and 9 Au at 2.83 to 2.90 Å [cuboctahedron]", "Cu": "12 Au at 2.82 to 2.86 Å [cuboctahedron]", "Au1": "6 Au at 2.82 to 2.90 Å, 1 Cu at 2.83 Å and 5 Pt (1 at 2.83 and 4 at 2.86 Å) [cuboctahedron]", "Au2": "7 Au at 2.80 to 2.86 Å, 3 Pt (1 at 2.85 and 2 at 2.89 Å) and 2 Cu at 2.86 Å [cuboctahedron]", "Au3": "8 Au at 2.80 to 2.87 Å, 3 Cu (2 at 2.82 and 1 at 2.85 Å) and 1 Pt at 2.90 Å [cuboctahedron]"}, "lowest_mixture_of_other_formulas": [{"formula": "Au", "share_of_atoms": 0.667}, {"formula": "Pt3Cu", "space_group": "Cmmm", "share_of_atoms": 0.222, "formation_energy_eV_per_atom": -0.141, "structure_is_from": "Alexandria"}, {"formula": "PtCu", "space_group": "R-3m", "share_of_atoms": 0.111, "formation_energy_eV_per_atom": -0.184, "structure_is_from": "the Materials Project"}], "energy_above_that_mixture_meV_per_atom": 59}, "structure": {"cell": {"a": 8.924, "b": 4.046, "c": 8.553, "beta": 107.45}, "sites": [["Pt", "4i", 0.3348, 0, 0.4466], ["Cu", "2a", 0, 0, 0], ["Au", "4i", 0.002, 0, 0.3312], ["Au", "4i", 0.3339, 0, 0.78], ["Au", "4i", 0.3348, 0, 0.1076]], "relaxed_in": "r²SCAN", "before_relaxation": {"source": "a calculated one from the Alexandria database", "space_group": "C2/m", "cell": {"a": 9.057, "b": 4.028, "c": 8.797, "beta": 108.01}, "sites": [["Pt", "4i", 0.3351, 0, 0.4475], ["Cu", "2a", 0, 0, 0], ["Au", "4i", 0.0025, 0, 0.3325], ["Au", "4i", 0.333, 0, 0.7802], ["Au", "4i", 0.336, 0, 0.1073]]}}, "notes_on_the_results": {"notes": ["No lower state came from starting with parallel or opposed spins."]}, "run_times": {"relaxation_and_ground_state": ["The learned potential PET-MAD, first guess at the structure, which DFT may not use (9 atoms): 20 s on 4 vCPUs (Intel Xeon).", "r²SCAN single point, 4 runs (9 atoms): from 15 s (72 k-points, spin-polarised) to 19 s (288 k-points, light settings) on 4 vCPUs (Intel Xeon), summing to 66 s.", "r²SCAN single point, 9 runs: from 8 s (9 atoms, 576 k-points) to 19 s (18 atoms, 144 k-points, spin-polarised, light settings) on 16 vCPUs, summing to 1.9 min.", "r²SCAN relaxation, 2 runs (9 atoms): 7 s (240 k-points, 6 steps) and 9 s (576 k-points, 4 steps) on 16 vCPUs (AMD EPYC).", "r²SCAN single point with band energies (9 atoms, 300 k-points, bands at 432 k-points): 10 s on 16 vCPUs (AMD EPYC).", "r²SCAN single point with density of states (9 atoms, 144 k-points, 1,152-point k-mesh for the density of states): 13 s on 16 vCPUs (AMD EPYC).", "r²SCAN+SOC single point with density of states (9 atoms, 144 k-points, 1,152-point k-mesh for the density of states): 56 s on 16 vCPUs (Intel Xeon).", "Together these used 61 vCPU-minutes."]}}